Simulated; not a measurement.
{"formula": "Sr2Pd4Zn3Ge", "space_group": "P-4m2", "property": "electric field gradients and quadrupole couplings", "method": {"name": "r²SCAN", "program": "our DFT code", "known_error": "In our tests on 74 crystals, 83 quadrupole couplings of various elements lay typically 10% from the measured ones, and within 25% four times in five, though small ones can be far off."}, "notes": ["The gradients are for atoms at rest. Vzz is the tensor's principal value of largest size. A coupling is the size of eQVzz/h, for the isotope's tabulated quadrupole moment Q (Stone, IAEA, INDC(NDS)-0833, 2021). A site's number counts its element's sites in the structure's order."], "caution": "Some of these results are doubtful; see the notes after them.", "values": {"sites": {"Sr": {"Vzz_1e21_V_per_m2": 0.63, "asymmetry": 0.35, "isotope": "87Sr", "quadrupole_coupling_size_MHz": 4.64, "highest_NQR_line_MHz": 0.766}, "Pd1": {"Vzz_1e21_V_per_m2": 6.56, "asymmetry": 0.0, "isotope": "105Pd", "quadrupole_coupling_size_MHz": 105, "highest_NQR_line_MHz": 31.4}, "Pd2": {"Vzz_1e21_V_per_m2": 6.78, "asymmetry": 0.0, "isotope": "105Pd", "quadrupole_coupling_size_MHz": 108, "highest_NQR_line_MHz": 32.4}, "Pd3": {"Vzz_1e21_V_per_m2": 5.06, "asymmetry": 0.16, "isotope": "105Pd", "quadrupole_coupling_size_MHz": 80.7, "highest_NQR_line_MHz": 24.1}, "Zn1": {"Vzz_1e21_V_per_m2": 2.87, "asymmetry": 0.0, "Vzz_axis": "along c", "isotope": "67Zn", "quadrupole_coupling_size_MHz": 8.48, "highest_NQR_line_MHz": 2.54}, "Zn2": {"Vzz_1e21_V_per_m2": -3.73, "asymmetry": 0.01, "Vzz_axis": "along c (towards a neighbouring Pd)", "isotope": "67Zn", "quadrupole_coupling_size_MHz": 11.0, "highest_NQR_line_MHz": 3.3}, "Ge": {"Vzz_1e21_V_per_m2": -1.95, "asymmetry": 0.0, "isotope": "73Ge", "quadrupole_coupling_size_MHz": 9.26, "highest_NQR_line_MHz": 1.54}}}, "structure": {"cell": {"a": 4.422, "c": 10.072}, "sites": [["Sr", "2g", 0, 0.5, 0.246], ["Pd", "1a", 0, 0, 0], ["Pd", "1b", 0.5, 0.5, 0], ["Pd", "2g", 0, 0.5, 0.6195], ["Zn", "1c", 0.5, 0.5, 0.5], ["Zn", "2g", 0, 0.5, 0.8722], ["Ge", "1d", 0, 0, 0.5]], "relaxed_in": "r²SCAN", "starting_structure": "a calculated one from the Alexandria database"}, "ground_state": {"method": "r²SCAN", "program": "our DFT code", "energy_above_hull_meV_per_atom": 72, "magnetic_order": "none"}, "notes_on_the_results": {"notes": ["The gradient at Pd1, Pd2 and Pd3 is what is left of large parts that cancel. In our repeats of gradients over 0.3 × 10²¹ V/m² that passed our other checks, our DFT code's and VASP's sizes differed by over a quarter at 3 of 36 sites of Pd and 12 of 55 of Pt.", "At Sr, Pd1, Pd2, Pd3 and Ge, a coarser mesh of k-points may change the gradient by up to a quarter, or by 0.04 × 10²¹ V/m² where it is small."]}, "run_times": {"this_property": ["Our DFT code, r²SCAN single point with electric field gradients, 2 runs (10 atoms): 15 s (968 k-points) and 46 s (2,028 k-points) on 16 vCPUs (AMD EPYC)."]}}